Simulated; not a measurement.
{"formula": "MoOSeCl7", "space_group": "P-1", "property": "electric field gradients and quadrupole couplings", "method": {"name": "r²SCAN+U+rVV10 (U = 2.7 eV on Mo)", "program": "dft", "known_error": "In our tests on 74 crystals, none a known magnet or with a U, 83 quadrupole couplings lay typically 10% from the measured ones, but small ones can be far off, and in four salts with nearly degenerate d orbitals Fe's Mössbauer splittings were mostly 1.6 to 3 times too large."}, "notes": ["The gradients are for atoms at rest. Vzz is the tensor's principal value of largest size. A coupling is the size of eQVzz/h, for the isotope's tabulated quadrupole moment Q (Stone, IAEA, INDC(NDS)-0833, 2021). A site's number counts its element's sites in the structure's order.", "The gradients are those of the magnetic state, whose order, uneven filling of the orbitals or slight distortion can give a site a gradient or an asymmetry that the structure's symmetry forbids. Where it makes a site's atoms differ, the largest is given. An NQR line leaves out the hyperfine field of that order, which would split it.", "The remaining notes are on the crystal's structure and ground state.", "r²SCAN+U+rVV10 can choose the wrong magnetic order, or give one to a crystal that really has none.", "A U can give moments to a compound with one d electron that really has none, as it does the metal SrVO₃, and VO₂, whose ions really pair."], "caution": "Some of these results are doubtful; see the notes after them.", "values": {"sites": {"Mo": {"Vzz_1e21_V_per_m2": 16.2, "asymmetry": 0.17, "isotope": "95Mo", "quadrupole_coupling_size_MHz": 8.6, "highest_NQR_line_MHz": 2.57}, "O": {"Vzz_1e21_V_per_m2": -2.29, "asymmetry": 0.36, "isotope": "17O", "quadrupole_coupling_size_MHz": 1.42, "highest_NQR_line_MHz": 0.415}, "Se": {"Vzz_1e21_V_per_m2": -16.3, "asymmetry": 0.06}, "Cl1": {"Vzz_1e21_V_per_m2": 15.2, "asymmetry": 0.34, "Vzz_axis": "towards a neighbouring Mo", "isotope": "35Cl", "quadrupole_coupling_size_MHz": 30.0, "highest_NQR_line_MHz": 15.3}, "Cl2": {"Vzz_1e21_V_per_m2": -12.8, "asymmetry": 0.97, "isotope": "35Cl", "quadrupole_coupling_size_MHz": 25.3, "highest_NQR_line_MHz": 14.5}, "Cl3": {"Vzz_1e21_V_per_m2": 35.2, "asymmetry": 0.04, "Vzz_axis": "towards a neighbouring Se", "isotope": "35Cl", "quadrupole_coupling_size_MHz": 69.5, "highest_NQR_line_MHz": 34.8}, "Cl4": {"Vzz_1e21_V_per_m2": 11.2, "asymmetry": 0.79, "Vzz_axis": "towards a neighbouring Mo", "isotope": "35Cl", "quadrupole_coupling_size_MHz": 22.1, "highest_NQR_line_MHz": 12.2}, "Cl5": {"Vzz_1e21_V_per_m2": 33.5, "asymmetry": 0.04, "Vzz_axis": "towards a neighbouring Se", "isotope": "35Cl", "quadrupole_coupling_size_MHz": 66.2, "highest_NQR_line_MHz": 33.1}, "Cl6": {"Vzz_1e21_V_per_m2": 10.3, "asymmetry": 0.14, "Vzz_axis": "towards a neighbouring Mo", "isotope": "35Cl", "quadrupole_coupling_size_MHz": 20.4, "highest_NQR_line_MHz": 10.2}, "Cl7": {"Vzz_1e21_V_per_m2": 35.1, "asymmetry": 0.02, "Vzz_axis": "towards a neighbouring Se", "isotope": "35Cl", "quadrupole_coupling_size_MHz": 69.4, "highest_NQR_line_MHz": 34.7}}}, "structure": {"cell": {"a": 7.632, "b": 7.939, "c": 9.458, "alpha": 91.57, "beta": 67.35, "gamma": 72.24}, "sites": [["Mo", "2i", 0.1674, 0.1527, 0.1173], ["O", "2i", 0.0514, 0.7818, 0.8958], ["Se", "2i", 0.4968, 0.2637, 0.712], ["Cl", "2i", 0.1021, 0.2742, 0.3657], ["Cl", "2i", 0.1686, 0.8722, 0.204], ["Cl", "2i", 0.2089, 0.3459, 0.693], ["Cl", "2i", 0.2882, 0.3922, 0.0286], ["Cl", "2i", 0.3184, 0.8893, 0.5223], ["Cl", "2i", 0.4031, 0.9743, 0.866], ["Cl", "2i", 0.4332, 0.4924, 0.3266]], "relaxed_in": "r²SCAN+U+rVV10 (U = 2.7 eV on Mo)", "starting_structure": "a calculated one from the Materials Project"}, "ground_state": {"method": "r²SCAN+U+rVV10", "program": "dft", "energy_above_hull_meV_per_atom": 3, "magnetic_order": "antiferromagnetic", "kind_of_order_is_decided_in_this_method": false}, "notes_on_the_results": {"notes": ["By Löwdin's projections, Cl3's p orbital along the axis of Vzz holds 1.31 electrons, and the two across it 1.93 each on average; Cl5's p orbital along the axis of Vzz holds 1.34 electrons, and the two across it 1.92 each on average; Cl7's p orbital along the axis of Vzz holds 1.31 electrons, and the two across it 1.92 each on average. These counts move charge from anions to cations, so they compare only between sites with like neighbours, and to about 0.03 electron. In our tests such counts followed large changes of a gradient, but not always those of about 10%.", "Where the asymmetry is near 1, Vzz's sign and axis say little.", "The remaining notes are on the crystal's structure and ground state.", "The magnetic order is undecided, since the lowest states are too close to rank with confidence.", "The gap depends on the order: in r²SCAN+U+rVV10 and on the same k-points, another state, with a net moment of 1.0 μB per formula unit, has a gap that is 0.11 eV narrower.", "The electrons with a U may settle in several states, and this is the lowest that a search found in this cell.", "The gap in r²SCAN+U+rVV10 may be too narrow, but a U on Mo or W can also open a gap in a crystal that is really a metal."]}, "run_times": {"this_property": ["r²SCAN+U+rVV10 single point with electric field gradients (20 atoms, 80 k-points, spin-polarised): 2.1 min on 16 vCPUs (AMD EPYC).", "r²SCAN+U+rVV10 single point (20 atoms, 80 k-points, spin-polarised): 3.5 min on 16 vCPUs (AMD EPYC).", "Together these used 91 vCPU-minutes."]}}